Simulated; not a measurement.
{"formula": "HfTiRu", "space_group": "Imma", "property": "Bader charges", "method": {"name": "r²SCAN, with Bader's analysis of the density", "program": "our DFT code", "known_error": "In our tests on over 100 crystals, our DFT code's and VASP's mean charges of an element differed by 0.01 e in the median, and by about 0.3 e at most, in perchlorates, where our DFT code's match a calculation with all the electrons."}, "notes": ["A Bader charge is not an oxidation state: in a salt it's usually smaller, and in an alloy it also counts how the atoms share the space.", "Our own script averages the atoms' charges, and gives any maximum of the density on a bond between two like atoms of a non-metal or metalloid to those atoms.", "Electrons between the atoms, as in an electride, count as an atom's unless the density has a maximum there.", "The values leave out spin–orbit coupling."], "structure": {"cell": {"a": 5.421, "b": 5.427, "c": 6.972}, "sites": [["Hf", "4e", 0, 0.25, 0.6344], ["Ti", "4c", 0.25, 0.25, 0.25], ["Ru", "4a", 0, 0, 0]], "relaxed_in": "r²SCAN", "starting_structure": "a calculated one from the Alexandria database"}, "values": {"mean_charges_e": {"Hf": 1.19, "Ti": 0.79, "Ru": -1.98}, "mean_basin_volumes_Å3": {"Hf": 16.0, "Ti": 12.2, "Ru": 23.1}}, "ground_state": {"method": "r²SCAN", "program": "our DFT code", "energy_above_hull_meV_per_atom": 69, "magnetic_order": "none"}, "run_times": {"this_property": ["Our DFT code, r²SCAN single point with Bader charges (6 atoms, 10×10×10 k-mesh): 46 s on 4 vCPUs (Intel Xeon)."]}}